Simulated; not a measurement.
{"formula": "Ba3Si4", "space_group": "P4_2/mnm", "property": "surface energy and band edges", "of": {"face": "(1 0 1)", "termination": "Si, with Si at 0.36 Å and Ba at 0.46 Å beneath it as cut"}, "method": {"name": "r²SCAN on a slab", "program": "dft"}, "notes": ["The cut breaks 19.0 Ba–Si (3.34 to 3.79 Å) and 3.2 Ba–Ba (4.38 Å) bonds per nm², for the two new faces together.", "The slab is bare and stoichiometric. A learned potential (PET-OMat) chose its cut and starting positions, from which r²SCAN relaxed it."], "caution": "Some of these results are doubtful; see the notes after them.", "values": {"surface_energy_J_per_m2": null, "ionisation_energy_eV": null, "electron_affinity_eV": null}, "structure": {"cell": {"a": 8.585, "c": 11.909}, "sites": [["Ba", "4d", 0, 0.5, 0.25], ["Ba", "4e", 0, 0, 0.1689], ["Ba", "4f", 0.3368, 0.3368, 0], ["Si", "8i", 0.1027, 0.7003, 0], ["Si", "8j", 0.2006, 0.2006, 0.3546]], "relaxed_in": "r²SCAN", "starting_structure": "a calculated one from the Materials Project", "slab": {"atoms": 56, "thickness_A": 13.9, "surface_cell": {"a": 8.58, "b": 14.68, "gamma": 90.0}}}, "ground_state": {"method": "r²SCAN", "program": "dft", "energy_above_hull_meV_per_atom": 0, "magnetic_order": "none"}, "notes_on_the_results": {"notes": ["More than 3.5 Å below the face, neighbouring atoms move 0.5 Å against each other as the slab relaxes, so it may no longer be a piece of this crystal. So its figures are unreliable, and none is given as a value.", "The remaining notes are on the crystal's structure and ground state.", "In r²SCAN, a gap as narrow as this crystal's is often half the real one, or less."], "on_the_method": {"known_error": "None applies, since it gives no value."}}, "run_times": {"this_property": ["The learned potential PET-OMat, first guess at the structure, which DFT may not use (28 atoms): 9 s on 4 vCPUs (AMD EPYC).", "The learned potential PET-OMat, screening and relaxations of candidate slabs, 4 runs (at most 128 atoms): from 47 s (1 face) to 8.6 min (13 faces) on 16 vCPUs, summing to 13 min.", "r²SCAN relaxation in a fixed cell, 17 runs (cell with vacuum): from 22 s (28 atoms, 9 k-points, 6 steps) to 4.4 min (112 atoms, 15 k-points, 5 steps) on 16 vCPUs (AMD EPYC), summing to 29 min.", "r²SCAN single point, 23 runs: from 21 s (28 atoms, 294 k-points) to 5.8 min (112 atoms, 28 k-points, cell with vacuum) on 16 vCPUs (AMD EPYC), summing to 36 min.", "r²SCAN single point, 2 runs (28 atoms, 48 k-points): 24 to 28 s each on 4 vCPUs (AMD EPYC).", "r²SCAN single point with band energies, 2 runs (cell with vacuum): 4.1 min (84 atoms, 35 k-points, bands at 17 k-points) and 8.4 min (112 atoms, 28 k-points, bands at 14 k-points) on 16 vCPUs (AMD EPYC).", "r²SCAN single point with band energies (28 atoms, 32 k-points, bands at 1 k-point): 22 s on 4 vCPUs (AMD EPYC).", "HSE06 single point with band energies, 2 runs (28 atoms, 3×3×3 k-mesh): 41 s (bands at 1 k-point) and 58 s (bands at 5 k-points) on 32 vCPUs (AMD EPYC).", "HSE06 single point, 2 runs (56 atoms, 6 k-points, cell with vacuum): 19 to 23 min each on 32 vCPUs (AMD EPYC).", "HSE06 single point (56 atoms, 6 k-points, cell with vacuum): 52 min on 16 vCPUs (AMD EPYC).", "Together these used 61 vCPU-hours.", "These runs were for 6 cuts of its faces together."]}}